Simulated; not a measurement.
{"formula": "KLi3Cu4F12", "space_group": "C2/m", "property": "Bader charges", "method": {"name": "r²SCAN+U (U = 3 eV on Cu), with Bader's analysis of the density", "program": "our DFT code", "known_error": "In our tests on over 100 crystals, our DFT code's and VASP's mean charges of an element differed by 0.01 e in the median, and by about 0.3 e at most, in perchlorates, where our DFT code's match a calculation with all the electrons."}, "notes": ["A Bader charge is not an oxidation state: in a salt it's usually smaller, and in an alloy it also counts how the atoms share the space.", "Our own script averages the atoms' charges, and gives any maximum of the density on a bond between two like atoms of a non-metal or metalloid to those atoms.", "The remaining notes are on the crystal's structure and ground state.", "In our tests on five chlorides and bromides, the gap in r²SCAN with a U was up to 1.5 eV too narrow. We have tested no fluoride, whose gap may be several eV too narrow.", "r²SCAN+U can choose the wrong magnetic order, or give one to a crystal that really has none.", "With a U, an order of the d orbitals can distort a crystal far more than it really does."], "structure": {"cell": {"a": 10.715, "b": 7.432, "c": 7.693, "beta": 134.09}, "sites": [["K", "2a", 0, 0, 0], ["Li", "2b", 0, 0.5, 0], ["Li", "2c", 0, 0, 0.5], ["Li", "2d", 0, 0.5, 0.5], ["Cu", "4e", 0.25, 0.25, 0], ["Cu", "4f", 0.25, 0.25, 0.5], ["F", "4i", 0.1719, 0, 0.8632], ["F", "4i", 0.1862, 0, 0.5006], ["F", "8j", 0.0226, 0.3132, 0.8454], ["F", "8j", 0.1836, 0.3188, 0.6626]], "relaxed_in": "r²SCAN+U (U = 3 eV on Cu)", "starting_structure": "a calculated one from the Alexandria database"}, "values": {"mean_charges_e": {"K": 0.88, "Li": 0.93, "Cu": 1.44, "F": -0.78}, "mean_basin_volumes_Å3": {"K": 15.5, "Li": 3.4, "Cu": 8.8, "F": 13.2}}, "ground_state": {"method": "r²SCAN+U", "program": "our DFT code", "energy_above_hull_meV_per_atom": 31, "magnetic_order": "antiferromagnetic"}, "notes_on_the_results": {"notes": ["The remaining notes are on the crystal's structure and ground state.", "The crystal's relaxation began in space group Im-3 with 20 atoms in the primitive cell, and didn't keep that symmetry."]}, "run_times": {"this_property": ["Our DFT code, r²SCAN+U single point with Bader charges (40 atoms, 108 k-points, spin-polarised): 3.1 min on 16 vCPUs (Intel Xeon)."]}}